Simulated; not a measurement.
{"formula": "Cu2CdSnS4", "space_group": "I-42m", "property": "surface energy and band edges", "of": {"face": "(1 1 0)", "terminations": ["CdSnS2, with Cu2S2 at 1.97 Å beneath it as cut", "Cu2S2, with CdSnS2 at 1.97 Å beneath it as cut"]}, "method": {"name": "r²SCAN on a slab, with HSE06 for the band edges that are marked so", "program": "dft", "known_error": "In our tests on ten faces, ionisation energies were on average 0.4 eV off in HSE06 and 0.8 in r²SCAN, and up to 1.1 and 1.7 too low (MgO), and seven faces' affinities 0.3 and 0.4 eV off on average, and up to 0.9 and 1.2; the surface energy is untested."}, "notes": ["The band edges given are the crystal's own.", "The surface stress is rough: in our test on one face of a metal, it went from 0.8 to 1.9 N/m with the mesh and the thickness.", "The cut breaks 4.7 Cu–S (2.31 Å), 2.3 Cd–S (2.54 Å) and 2.3 Sn–S (2.44 Å) bonds per nm², for the two new faces together.", "The slab's two sides differ, so its energy and stress are their means, and any pair of numbers is in the order of the terminations.", "The slab is bare and stoichiometric. A learned potential (PET-OMat) chose its cut and starting positions, from which r²SCAN relaxed it, with its middle held. A reconstruction may have been missed.", "The remaining notes are on the crystal's structure and ground state.", "The ground state's two gaps alone don't show whether spin–orbit coupling has inverted the bands.", "r²SCAN puts Cu's and Ag's filled d levels too high, so such a compound's gap is typically 0.6 to 1.1 eV too narrow, and can close."], "caution": "Some of these results are doubtful; see the notes after them.", "values": {"mean_surface_energy_J_per_m2": 0.53, "ionisation_energy_eV": [5.21, 5.71], "electron_affinity_eV": [4.93, 5.42], "ionisation_energy_hse06_eV": [5.52, 6.2], "electron_affinity_hse06_eV": [4.46, 5.13], "work_function_eV": [5.2, 5.69], "mean_tensile_surface_stress_averaged_over_directions_N_per_m": 0.5, "outer_atoms_move_out_from_slab_middle_A": [{"S": 0.01, "Sn": 0.34, "Cd": -0.38}, {"S": {"least": 0.01, "greatest": 0.15}, "Cu": -0.5}]}, "structure": {"cell": {"a": 5.583, "c": 10.879}, "sites": [["Cu", "4d", 0, 0.5, 0.25], ["Cd", "2a", 0, 0, 0], ["Sn", "2b", 0, 0, 0.5], ["S", "8i", 0.2415, 0.2415, 0.3603]], "relaxed_in": "r²SCAN", "starting_structure": "a calculated one from the Materials Project", "slab": {"atoms": 40, "thickness_A": 19.7, "surface_cell": {"a": 6.72, "b": 6.72, "gamma": 108.1}}}, "ground_state": {"method": "r²SCAN", "program": "dft", "energy_above_hull_meV_per_atom": 6, "magnetic_order": "none"}, "notes_on_the_results": {"notes": ["The slab has no gap, because its faces have states of their own or charge passes between them. Moments or a larger reconstruction could open a gap and lower the energy.", "HSE06 was run on a mesh that is coarse for a slab with no gap, so its band edges are less sure.", "The values leave out spin–orbit coupling, which takes the crystal's gap from 0.29 to 0.26 eV, and can move both band edges. If it inverts the bands, the real face may have states that cross the gap."]}, "run_times": {"this_property": ["The learned potential PET-OMat, first guess at the structure, which DFT may not use (8 atoms): 9 s on 4 vCPUs (AMD EPYC).", "The learned potential PET-OMat, screening and relaxations of candidate slabs, 4 runs (at most 128 atoms): from 30 s (1 face) to 4.9 min (13 faces) on 16 vCPUs, summing to 7.1 min.", "r²SCAN relaxation in a fixed cell, 8 runs (cell with vacuum): from 44 s (32 atoms, 16 k-points, 2 steps) to 28 min (72 atoms, 21 k-points, 5 steps) on 16 vCPUs, summing to 57 min.", "r²SCAN single point, 12 runs: from 29 s (24 atoms, 36 k-points, cell with vacuum) to 19 min (72 atoms, 40 k-points, cell with vacuum) on 16 vCPUs (AMD EPYC), summing to 48 min.", "r²SCAN single point, 7 runs: from 11 s (8 atoms, 252 k-points) to 62 s (8 atoms, 1,377 k-points) on 4 vCPUs (AMD EPYC), summing to 3.4 min.", "r²SCAN single point with band energies (32 atoms, 36 k-points, bands at 28 k-points, cell with vacuum): 78 s on 16 vCPUs (AMD EPYC).", "r²SCAN single point with band energies, 2 runs (8 atoms, bands at 1 k-point): 5 s (5×5×5 k-mesh) and 6 s (147 k-points) on 4 vCPUs (AMD EPYC).", "HSE06 single point with band energies (8 atoms, 5×5×5 k-mesh, bands at 1 k-point): 59 s on 16 vCPUs (AMD EPYC).", "HSE06 single point, 2 runs (24 atoms, 9 k-points, cell with vacuum): 2.1 to 3.8 min each on 16 vCPUs (AMD EPYC).", "HSE06 single point (48 atoms, 8 k-points, cell with vacuum): 65 min on 32 vCPUs (AMD EPYC).", "Together these used 67 vCPU-hours.", "These runs were for 4 cuts of its faces together."]}}